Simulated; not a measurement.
{"formula": "Sr3Ir2Zn3", "space_group": "Cmcm", "property": "orbital make-up of the electronic states", "method": {"name": "r²SCAN, with Löwdin's projections of the states", "program": "our DFT code", "known_error": "In our tests on 61 crystals, our DFT code and VASP agreed within 0.05 eV on a centre and 1 point on a share nine times in ten, but another choice of orbitals often changes a share by 10 to 60% of itself, and typically moves a centre by 0.1 eV, or by 0.3 for an early metal's d and 0.7 for a metal's p."}, "notes": ["Our DFT code projects the states on free atoms' orbitals, made orthogonal by Löwdin's method, and our own script averages over energy, so counts and shares are approximate.", "A shell's centre is the mean energy of the middle 80% of its filled states, over all its element's atoms, and its marks are the means around their 10% and 90% points. Its count includes its share of the bonds, so a formally empty shell has one too.", "In our tests against measurement (in arXiv:1505.05245 and arXiv:2007.11150), r²SCAN put the d states of Zn and Cd 1.6 to 3.2 eV too high.", "Energies are from the Fermi level, and states are counted down to −12 eV, or −17 for Zn 3d. A shell may have gaps between its marks, so its centre is a mean and needn't be a level. Weight in a distant band can pull a mark far out, and the centre too.", "Densities of states are of both spins, and are converged to about 5%, except beside narrow peaks and in dips. Those at the Fermi level are averaged over about 0.1 eV, so beside a steep edge they take in its tail.", "The rest of the states lies in shells that aren't named, such as most elements' outer s, or in no orbital, as between the atoms. Most metals' empty p shells aren't projected on, so their neighbours' counts and shares take in part of that weight.", "The empty d shell of Sr is projected on for the shares, and not for the counts.", "The d shell of Sr is wide enough to take in part of the neighbours' states, so its weight at the Fermi level can be too high.", "These states are calculated without spin–orbit coupling, which would split Ir 5d."], "structure": {"cell": {"a": 4.354, "b": 11.152, "c": 15.942}, "sites": [["Sr", "4c", 0, 0.1405, 0.25], ["Sr", "8f", 0, 0.4351, 0.1043], ["Ir", "8f", 0, 0.2715, 0.6097], ["Zn", "4c", 0, 0.8299, 0.25], ["Zn", "8f", 0, 0.1735, 0.0377]], "relaxed_in": "r²SCAN", "starting_structure": "a calculated one from the Alexandria database"}, "values": {"filled_shells": {"Ir 5d": {"electrons_per_atom": 8.8, "centre_eV": -1.98, "lower_mark_eV": -3.5, "upper_mark_eV": -1.1}, "Zn 3d": {"electrons_per_atom": 10.0, "centre_eV": -7.19, "lower_mark_eV": -7.4, "upper_mark_eV": -7.0}}, "states_at_the_fermi_level_per_eV_per_atom": 0.31, "mean_states_per_eV_per_atom_in_ranges_from_the_fermi_level": {"−1.5 to 0 eV": 0.64, "−0.3 to 0 eV": 0.31, "0 to 0.3 eV": 0.39, "0 to 1.5 eV": 0.58}, "shares_at_the_fermi_level_percent": {"Sr 4d": 37, "Ir 5d": 25, "Zn 3d": 1, "the rest": 37}, "states_at_the_fermi_level_per_eV_per_atom_of_its_element": {"Sr 4d": 0.31, "Ir 5d": 0.31, "Zn 3d": 0.007}}, "ground_state": {"method": "r²SCAN", "program": "our DFT code", "energy_above_hull_meV_per_atom": 8, "magnetic_order": "none"}, "notes_on_the_results": {"notes": ["Within 1.5 eV of the Fermi level the density of states, per eV and atom and averaged over about 0.1 eV, is highest (1.45) at −1.40 eV. It stays above half of that from −2.73 to −1.12 eV, which reaches beyond those 1.5 eV. Within 1.5 eV of the Fermi level it is lowest (0.30) at −0.10 eV."]}, "run_times": {"this_property": ["Our DFT code, r²SCAN single point with density of states, 2 runs (16 atoms, 243 k-points, 1,280-point k-mesh for the density of states): 73 to 89 s each on 16 vCPUs (AMD EPYC).", "Of these, the runs added for the analysis of the shells (methods run: r²SCAN) used 24 vCPU-minutes.", "Of these, the runs added for the analysis of the Fermi level (methods run: r²SCAN) used 19 vCPU-minutes.", "A calculation may also rest on runs that weren't added for it."]}}